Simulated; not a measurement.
{"material": "amorphous SiO₂/largely crystalline HfO₂ with an oxide layer of 75% Ti and 25% Li", "family": "dipole layers between amorphous silica and largely crystalline hafnia", "design": {"dopant": "Li", "codopant": "Ti", "share": 75}, "added_cations_1e14_per_cm2": {"Li": 1.81, "Ti": 5.44}, "method": "Learned potentials made this structure. NEP89 quenched the two films, and PET-MAD relaxed them, and then, with every mass set to 25 u, melted the middle of the stack at 5000 K, held it at 3200 K for 4.5 ps, cooled it to 1400 K in 9 ps and then to 100 K, and relaxed it. r²SCAN at 500 eV (PAW, Γ point, dipole correction) then relaxed it for up to 12 steps, towards 0.12 eV/Å. Atoms tagged 0 stayed where the potentials put them, and those tagged 2 moved as one body. The undoped stacks' and crystalline oxides' values were calculated beforehand in the DFT code, with the same PAW files. A threshold shift is the vacuum step of a blank, which is the same stack with a layer of HfO₂, less this stack's.", "check_against_measurements": "This method missed its check: for six elements, differences between mean shifts were 0.32 V off, where 0.25 was allowed and predicting no change gives 0.44. That supports a large change's direction, and not its size. The other quantities are unchecked. No measured shift was compared for Li. Measured with Ti alone, in other stacks: about +0.25 V for 1 nm of its oxide (Maeng et al., Applied Physics Letters 96, 082905, 2010).", "limits": "There is no silicon channel, gate metal or fixed charge, and the layer was put at the interface by hand. The potentials have no explicit long-range electrostatics. PET-MAD's energies favour large dipoles more than r²SCAN's do, so it probably exaggerates differences between layers. The slab's free faces can set its gap. The melt's height is fixed by an assumed volume for each oxide, which the added thickness mostly repeats.", "note": "This is one small glass. Its step scatters from glass to glass by 0.6 to 1.2 V, depending on the layer, so only the mean of many is a prediction. A state's shares are as the DFT code divides it among the atoms, and another division would give other shares.", "zero_of_the_shifts": "The blank only adds HfO₂ to HfO₂, which should shift nothing, yet its vacuum step lies 0.26 ± 0.05 V from that of the stack with no layer, for an unknown cause. So the zero of these shifts is unsure by about that much, and those from the blank were mostly more negative than the measured ones.", "threshold_shift_of_all_cells_V": {"mean": -0.454, "standard_error": 0.077, "cells": 128, "mean_from_the_stack_with_no_layer": -0.189}, "r2SCAN": {"vacuum_step_hafnia_less_silica_eV": -1.839, "slab_gap_eV": 2.865, "highest_filled_state_shares": {"Si": 0.03, "O": 0.94, "Hf": 0.01, "Ti": 0.0, "Li": 0.02}, "lowest_empty_state_shares": {"Si": 0.0, "O": 0.21, "Hf": 0.04, "Ti": 0.76, "Li": 0.0}, "threshold_shift_V": -0.243, "largest_force_left_eV_per_angstrom": 0.087, "dopants": {"Li": {"effective_coordination_number": 3.58, "oxygen_bond_angstrom": 1.983, "share_of_its_oxygens_on_Si": 0.43, "share_of_its_oxygens_on_Hf": 0.57}, "Ti": {"effective_coordination_number": 4.5, "oxygen_bond_angstrom": 1.895, "share_of_its_oxygens_on_Si": 0.26, "share_of_its_oxygens_on_Hf": 0.65}}, "Si_O_Si_bridges": 44, "oxygens_on_one_Si": 8, "O_O_bonds": 0}, "structure_from_the_learned_potentials": {"cell_angstrom": [10.5, 10.5, 29.0], "elements": "Si Si Si O O Si O Si O O O O O Si O Si O Si O O O Si O O Si O O O O O Si Si Si O Si Si O Si O O O O Si O Si O O O O O Si Si O O O Si Si O O O Si O O Si O O O O O O O O Hf O O O Hf O O O O O O O O O O O Hf Hf O O O O Hf O Hf Hf Hf Hf Hf O O O O Hf O Hf O Hf Hf O O O O Hf O O Hf O Hf Hf Hf O O Hf Hf O Hf Hf O O O O Hf O O O O O O O O O Ti O O Li O Ti O O O O O Ti Li O Ti O O Ti Ti O O", "tags": "100000100111101010100010000011111100110000011010001111111110111101101000122212212212222111111221112121211212122211211122211221112212212111221221111111111111111111111", "positions_angstrom": [[4.9, 5.429, 11.833], [4.351, 6.326, 9.082], [2.448, 8.462, 8.233], [2.838, 4.144, 6.393], [7.627, 9.33, 5.535], [5.653, 1.527, 7.982], [5.219, 0.677, 9.28], [7.677, 0.293, 6.229], [6.146, 0.677, 6.663], [0.32, 4.324, 13.089], [7.405, 7.751, 12.445], [4.028, 6.224, 10.689], [3.206, 8.056, 13.331], [7.079, 5.138, 6.335], [8.694, 10.086, 12.229], [1.261, 4.443, 6.643], [1.804, 4.473, 10.863], [0.442, 7.311, 6.583], [4.39, 9.393, 11.147], [1.574, 8.473, 6.849], [0.241, 3.421, 5.841], [9.214, 2.897, 6.158], [8.683, 5.423, 12.349], [8.537, 1.519, 5.499], [8.112, 7.9, 6.165], [5.745, 7.101, 8.923], [7.882, 7.853, 7.786], [10.353, 6.924, 8.034], [9.861, 3.75, 10.619], [0.578, 0.44, 11.546], [0.044, 7.609, 9.533], [9.654, 10.353, 10.942], [7.671, 6.407, 11.615], [0.063, 6.159, 10.242], [7.291, 6.694, 8.775], [4.309, 4.074, 7.071], [7.666, 9.28, 14.597], [8.392, 8.815, 13.221], [3.362, 9.729, 8.581], [4.557, 2.524, 7.384], [8.149, 4.062, 5.774], [8.451, 0.153, 7.647], [8.473, 1.536, 8.516], [9.742, 8.888, 10.181], [3.974, 10.404, 9.917], [7.405, 5.312, 7.927], [1.511, 8.302, 9.531], [3.285, 7.091, 8.147], [7.002, 2.208, 8.585], [9.685, 7.836, 5.731], [4.008, 9.35, 12.764], [9.459, 4.018, 12.201], [8.15, 6.781, 10.107], [4.973, 6.138, 13.319], [8.82, 2.931, 13.212], [2.08, 0.985, 11.848], [3.59, 3.28, 13.121], [9.053, 1.004, 9.954], [9.78, 7.988, 13.428], [4.376, 4.826, 8.506], [1.596, 5.082, 12.376], [6.401, 5.493, 11.279], [2.88, 0.969, 10.442], [0.544, 4.662, 9.842], [0.984, 4.418, 8.262], [2.29, 2.42, 12.554], [4.42, 2.592, 14.257], [9.368, 2.627, 7.756], [1.382, 6.655, 12.305], [7.318, 6.586, 5.601], [1.026, 5.926, 6.005], [5.529, 4.662, 6.146], [1.115, 9.842, 19.293], [3.788, 6.405, 21.679], [6.275, 1.159, 23.438], [3.788, 9.905, 21.681], [6.326, 2.811, 19.36], [6.317, 6.406, 21.481], [1.07, 6.401, 21.502], [8.161, 3.477, 18.813], [6.274, 4.657, 23.435], [3.475, 1.152, 23.499], [10.435, 1.206, 19.811], [8.715, 8.153, 23.501], [1.029, 4.652, 23.458], [6.275, 8.162, 23.431], [9.044, 2.898, 21.687], [10.008, 4.874, 16.18], [6.314, 9.799, 19.213], [3.697, 8.047, 17.995], [5.07, 8.112, 19.775], [10.444, 4.621, 19.86], [4.822, 6.264, 18.076], [6.317, 9.912, 21.477], [2.326, 6.403, 23.082], [1.777, 6.75, 14.998], [1.491, 6.264, 19.504], [1.471, 2.862, 19.33], [10.162, 1.15, 21.981], [1.154, 10.432, 16.034], [7.568, 9.904, 23.066], [10.129, 10.262, 17.662], [1.071, 9.904, 21.501], [5.673, 0.634, 16.052], [2.721, 3.109, 17.626], [2.326, 2.901, 23.081], [2.419, 8.069, 19.643], [10.159, 4.65, 21.984], [7.528, 0.972, 19.019], [7.567, 6.403, 23.068], [2.326, 9.903, 23.082], [9.044, 9.901, 21.685], [2.406, 1.023, 19.047], [0.351, 1.656, 15.416], [6.319, 2.902, 21.479], [3.964, 1.327, 17.644], [10.418, 6.378, 18.221], [7.581, 8.216, 19.668], [7.567, 2.9, 23.068], [3.475, 8.153, 23.498], [4.906, 4.655, 21.962], [9.665, 3.086, 15.061], [6.34, 6.476, 19.386], [1.072, 2.897, 21.499], [3.79, 2.904, 21.683], [8.907, 8.041, 18.111], [9.145, 1.534, 18.016], [1.956, 9.161, 17.494], [4.905, 8.156, 21.96], [4.907, 1.155, 21.961], [5.112, 1.194, 19.759], [1.031, 8.154, 23.459], [8.713, 4.65, 23.499], [7.986, 6.111, 18.197], [10.16, 8.153, 21.984], [5.597, 4.629, 19.898], [8.355, 2.334, 16.29], [2.59, 4.624, 19.582], [1.031, 1.154, 23.459], [8.717, 1.149, 23.5], [5.21, 3.052, 17.675], [9.045, 6.402, 21.689], [3.474, 4.654, 23.497], [2.932, 0.748, 16.088], [3.739, 4.697, 17.524], [4.539, 3.85, 11.908], [4.615, 9.848, 18.022], [4.038, 0.816, 14.546], [3.949, 5.132, 15.834], [0.559, 6.433, 16.396], [1.157, 9.521, 14.378], [4.57, 7.927, 15.857], [5.158, 9.711, 13.828], [2.927, 0.065, 12.881], [0.028, 3.052, 17.91], [6.086, 9.498, 15.55], [5.914, 2.448, 15.401], [2.318, 6.292, 17.534], [1.096, 7.867, 13.655], [2.787, 4.722, 13.429], [9.974, 7.806, 16.278], [9.43, 4.661, 18.24], [3.853, 6.664, 14.668], [7.176, 9.062, 17.349], [10.239, 8.378, 19.732]]}, "structure_after_r2SCAN": {"cell_angstrom": [10.5, 10.5, 29.0], "elements": "Si Si Si O O Si O Si O O O O O Si O Si O Si O O O Si O O Si O O O O O Si Si Si O Si Si O Si O O O O Si O Si O O O O O Si Si O O O Si Si O O O Si O O Si O O O O O O O O Hf O O O Hf O O O O O O O O O O O Hf Hf O O O O Hf O Hf Hf Hf Hf Hf O O O O Hf O Hf O Hf Hf O O O O Hf O O Hf O Hf Hf Hf O O Hf Hf O Hf Hf O O O O Hf O O O O O O O O O Ti O O Li O Ti O O O O O Ti Li O Ti O O Ti Ti O O", "tags": "100000100111101010100010000011111100110000011010001111111110111101101000122212212212222111111221112121211212122211211122211221112212212111221221111111111111111111111", "positions_angstrom": [[4.852, 5.372, 11.772], [4.351, 6.326, 9.082], [2.448, 8.462, 8.233], [2.838, 4.144, 6.393], [7.627, 9.33, 5.535], [5.653, 1.527, 7.982], [5.224, 0.685, 9.283], [7.677, 0.293, 6.229], [6.146, 0.677, 6.663], [0.211, 4.204, 13.016], [7.278, 7.717, 12.415], [3.98, 6.207, 10.67], [3.116, 8.002, 13.182], [7.079, 5.138, 6.335], [8.621, 10.059, 12.151], [1.261, 4.443, 6.643], [1.723, 4.351, 10.826], [0.442, 7.311, 6.583], [4.373, 9.352, 11.072], [1.574, 8.473, 6.849], [0.241, 3.421, 5.841], [9.214, 2.897, 6.158], [8.623, 5.404, 12.344], [8.537, 1.519, 5.499], [8.112, 7.9, 6.165], [5.745, 7.101, 8.923], [7.882, 7.853, 7.786], [10.353, 6.924, 8.034], [9.75, 3.759, 10.521], [0.556, 0.397, 11.529], [0.05, 7.595, 9.524], [9.632, 10.334, 10.908], [7.604, 6.375, 11.596], [0.047, 6.142, 10.22], [7.291, 6.694, 8.775], [4.309, 4.074, 7.071], [7.644, 9.281, 14.515], [8.31, 8.784, 13.124], [3.362, 9.729, 8.581], [4.557, 2.524, 7.384], [8.149, 4.062, 5.774], [8.451, 0.153, 7.647], [8.473, 1.536, 8.516], [9.738, 8.875, 10.148], [3.97, 10.414, 9.894], [7.405, 5.312, 7.927], [1.518, 8.286, 9.538], [3.285, 7.091, 8.147], [7.002, 2.208, 8.585], [9.685, 7.836, 5.731], [3.962, 9.28, 12.664], [9.338, 3.98, 12.096], [8.13, 6.772, 10.117], [4.9, 6.076, 13.254], [8.657, 2.866, 13.039], [2.056, 0.947, 11.812], [3.559, 3.23, 13.085], [9.063, 1.01, 9.943], [9.686, 7.916, 13.246], [4.376, 4.826, 8.506], [1.517, 4.945, 12.334], [6.357, 5.435, 11.23], [2.86, 0.963, 10.411], [0.487, 4.641, 9.805], [0.984, 4.418, 8.262], [2.251, 2.368, 12.545], [4.427, 2.565, 14.204], [9.368, 2.627, 7.756], [1.333, 6.518, 12.235], [7.318, 6.586, 5.601], [1.026, 5.926, 6.005], [5.529, 4.662, 6.146], [0.967, 9.77, 19.04], [3.631, 6.33, 21.427], [6.118, 1.084, 23.186], [3.631, 9.83, 21.428], [6.184, 2.736, 19.116], [6.16, 6.331, 21.229], [0.913, 6.326, 21.25], [8.02, 3.388, 18.596], [6.117, 4.582, 23.183], [3.318, 1.077, 23.247], [10.267, 1.142, 19.562], [8.558, 8.078, 23.249], [0.872, 4.577, 23.206], [6.118, 8.087, 23.179], [8.887, 2.824, 21.435], [9.826, 4.819, 15.972], [6.15, 9.729, 18.986], [3.538, 7.985, 17.765], [4.915, 8.04, 19.541], [10.288, 4.539, 19.612], [4.659, 6.202, 17.868], [6.16, 9.837, 21.225], [2.17, 6.328, 22.83], [1.651, 6.732, 14.837], [1.329, 6.207, 19.257], [1.308, 2.788, 19.082], [10.005, 1.075, 21.729], [1.034, 10.38, 15.802], [7.411, 9.829, 22.814], [10.0, 10.207, 17.416], [0.914, 9.829, 21.249], [5.581, 0.575, 15.919], [2.58, 3.021, 17.41], [2.169, 2.826, 22.829], [2.257, 8.008, 19.421], [10.002, 4.575, 21.732], [7.365, 0.89, 18.76], [7.41, 6.328, 22.816], [2.169, 9.828, 22.83], [8.887, 9.826, 21.433], [2.24, 0.942, 18.804], [0.197, 1.591, 15.227], [6.162, 2.827, 21.227], [3.828, 1.265, 17.404], [10.241, 6.302, 17.996], [7.425, 8.139, 19.45], [7.41, 2.825, 22.816], [3.318, 8.078, 23.246], [4.749, 4.58, 21.71], [9.524, 3.027, 14.864], [6.176, 6.399, 19.147], [0.915, 2.822, 21.247], [3.633, 2.829, 21.431], [8.748, 7.935, 17.91], [8.994, 1.449, 17.773], [1.805, 9.085, 17.252], [4.748, 8.082, 21.708], [4.75, 1.08, 21.709], [4.958, 1.131, 19.512], [0.874, 8.079, 23.207], [8.556, 4.575, 23.247], [7.822, 6.023, 17.974], [10.003, 8.078, 21.732], [5.421, 4.547, 19.646], [8.176, 2.297, 16.074], [2.429, 4.561, 19.33], [0.874, 1.079, 23.206], [8.56, 1.074, 23.248], [5.084, 2.99, 17.433], [8.888, 6.327, 21.437], [3.317, 4.579, 23.244], [2.818, 0.674, 15.85], [3.607, 4.611, 17.351], [4.464, 3.804, 11.844], [4.452, 9.78, 17.808], [4.061, 0.77, 14.407], [3.813, 5.082, 15.686], [0.397, 6.379, 16.18], [1.031, 9.5, 14.14], [4.433, 7.861, 15.705], [5.127, 9.595, 13.719], [2.938, 0.033, 12.817], [-0.117, 2.979, 17.649], [6.017, 9.437, 15.424], [5.963, 2.397, 15.354], [2.147, 6.245, 17.318], [1.001, 7.824, 13.457], [2.708, 4.644, 13.398], [9.816, 7.749, 16.072], [9.27, 4.579, 17.993], [3.721, 6.612, 14.532], [7.007, 8.956, 17.151], [10.088, 8.296, 19.49]]}, "run_times": ["melt and quench of 2 cells with the learned potential PET-MAD, 64 runs (165 atoms): 2,270 to 5,485 s each on 4 vCPUs (AMD EPYC, Intel Xeon).", "r²SCAN relaxation, 128 runs (165 atoms): 124 to 843 s each on 16 vCPUs (AMD EPYC, Intel Xeon).", "HSE06 single point, 4 runs (165 atoms): 485 to 1,230 s each on 16 vCPUs (AMD EPYC, Intel Xeon)."]}